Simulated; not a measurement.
{"formula": "Mg5PdPb", "space_group": "P4/mmm", "property": "optical response and colour of a metal", "method": {"name": "r²SCAN", "program": "dft", "known_error": "In our tests on 21 metals, its reflectance near 633 nm missed the measured one by 4 percentage points in the median, but by 19 to 28 in copper, TiN and AuAl₂, and in an earlier test by 38 in VN."}, "notes": ["The spectrum is that of independent particles, without local fields or spin–orbit coupling. The free electrons' damping isn't calculated, but taken as 0.1 eV. The transitions between bands are smeared by 0.1 eV, and their lifetimes, which would smooth peaks and dips, are left out.", "A reflectance is a flat surface's at normal incidence, and the colour is that of its mirror reflection in daylight. They and ε are means over polarisations. The film is free-standing and has that mean ε, and the sunlight is AM1.5G. The sphere is far smaller than the wavelength, and a value for a range is a mean over photon energy.", "The lowest plasmon is taken as the first energy at which ε₁ rises through zero with an ε₂ under 2, or under 5 if that zero is sharp. The strongest peak of energy loss can lie far higher. Over 8 eV ε₁ often grazes zero, so the plasmon can be many eV wide, and another zero could have counted. Its energy hasn't been tested against measurement."], "values": {"unscreened_plasma_energy_of_free_electrons_eV": 5.06, "least_unscreened_plasma_energy_over_polarisations_eV": 4.86, "polarisation_of_plasmon_and_onset": "none, as they are those of the mean ε", "lowest_plasmon_eV": 11.53, "interband_onset_eV": null, "reflectance_percent": {"450 nm": 73, "550 nm": 71, "633 nm": 70, "650 nm": 69}, "permittivity_at_633_nm": {"ε1": -13, "ε2": 38}, "interband_ε2": {"0.5 eV": 28, "0.75 eV": 33, "1 eV": 27, "1.25 eV": 21, "1.5 eV": 33, "2 eV": 36, "3 eV": 11, "5 eV": 3.0}, "plasmonic_quality_−ε1/ε2_at_633_nm": 0.35, "colour_CIELAB": {"L*": 87, "a*": 0, "b*": -1, "C*": 1}, "sunlight_absorbed_by_an_opaque_piece_percent": 33, "daylight_through_a_10_nm_film_percent": 13, "width_of_hyperbolic_range_eV": 0.0, "absorption_of_a_small_sphere_in_water_um2_per_um3": {"400 to 700 nm": 9.8, "700 to 1350 nm": 4.1}, "mean_interband_ε2_from_800_to_2500_nm": 28}, "structure": {"cell": {"a": 4.576, "c": 7.229}, "sites": [["Mg", "1a", 0, 0, 0], ["Mg", "4i", 0, 0.5, 0.2995], ["Pd", "1b", 0, 0, 0.5], ["Pb", "1c", 0.5, 0.5, 0]], "relaxed_in": "r²SCAN", "starting_structure": "a calculated one from the Alexandria database"}, "ground_state": {"method": "r²SCAN", "program": "dft", "energy_above_hull_meV_per_atom": 8, "magnetic_order": "none"}, "notes_on_the_results": {"notes": ["The free electrons' plasma energy is 5.06 eV (5.2 across c and 4.9 along c). The mean ε₁ first rises through zero at 1.18 eV, but with an ε₂ of 24 that is too damped to count as a plasmon. The lowest zero that is sharp, or has little loss, is the plasmon at 11.53 eV.", "Up to 8 eV, the mean ε₂ of the transitions between bands has a local peak of 48 at 1.7 eV. It is already over 1 at 0.3 eV, the lowest energy that is looked at, so no onset is given. A clear window, in which it stays under 1 just above the plasmon, is looked for only where the plasmon lies under 5 eV.", "At 633 nm, depending on the polarisation, it reflects 72% across c and 65% along c, a contrast of 7 points.", "Between 0.5 and 5 eV, a small sphere of it in water absorbs with its most prominent peak at 1.22 eV, where its cross-section for each volume is 5.4 μm² per μm³ and ε is 1.8 + 23i for the polarisation that absorbs most. By 5 eV that cross-section has risen further, to 165. The sphere's plasmon needs ε₁ near −3.5 and a small ε₂.", "From 1.74 eV to 1.80 eV, ε₁ is negative for one polarisation and positive for another. But to count as hyperbolic it has to be larger in size than ε₂ in both, and no such range is 0.05 eV wide. Within that stretch it comes nearest at 1.75 eV, where ε is −2.6 + 54i across c and 1.4 + 35i along c."]}, "run_times": {"this_property": ["r²SCAN single point with independent-particle optics (7 atoms, 384 k-points, 192-point k-mesh for the optics, 92 bands, k·p interpolation between the k-points): 58 s on 4 vCPUs (Intel Xeon)."]}}